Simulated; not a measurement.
{"formula": "InVO4", "space_group": "Cmcm", "property": "the elastic constants, and the bulk, shear and Young's moduli", "method": {"name": "small strains, starting from the crystal as relaxed in revTPSS", "program": "VASP 6.6.1", "run_in": "revTPSS", "as_run": ["VASP strained the relaxed crystal, in revTPSS."], "by_quantity": ["bulk modulus: revTPSS, Hill's mean"], "in_general": "The cell is strained slightly along each independent direction, its atoms are relaxed, and the elastic constants are read from the stresses, in the ground state's own method and magnetic order. The moduli are Hill's means for a dense polycrystal at 0 K. They say how a perfect crystal gives at first, and nothing of when it yields or breaks. Our DFT code, VASP or ABINIT gives the forces and stresses, and our own scripts fit the constants to them. Outside our DFT code they also relax the atoms, and they correct VASP's stress for its cutoff."}, "notes": ["VASP strained the relaxed crystal, in revTPSS."], "structure": {"cell": {"a": 5.771, "b": 8.595, "c": 6.68}, "sites": [["In", "4a", 0, 0, 0], ["V", "4c", 0, 0.3589, 0.25], ["O", "8f", 0, 0.2473, 0.0457], ["O", "8g", 0.2429, 0.9746, 0.25]], "relaxed_in": "revTPSS", "starting_structure": "a measured one from the Crystallography Open Database"}, "values": {"bulk_modulus_in_GPa": 78, "shear_modulus_in_GPa": 41, "Young's_modulus_in_GPa": 104}, "notes_on_the_results": {"notes": ["Elastic constants in GPa (atoms relaxed under strains of about 1%, x along a and y in the plane of a and b): C₁₁ = 196, C₁₂ = 60.9, C₁₃ = 70.5, C₂₂ = 92.8, C₂₃ = 35.8, C₃₃ = 137, C₄₄ = 42.9, C₅₅ = 46.4, C₆₆ = 32.8.", "A polycrystal, by Hill's mean: bulk modulus 78.1 GPa, shear modulus 40.6 GPa, Young's modulus 104 GPa, Poisson's ratio 0.28."]}, "run_times": {"this_calculation": ["The learned potential PET-OMat, finite-difference Hessian to precondition DFT's relaxation, 7 runs (12 atoms): 8 to 11 s each on 4 vCPUs (AMD EPYC), summing to 69 s.", "VASP, revTPSS relaxation in a fixed cell for the elastic constants, 7 runs (12 atoms, 128 k-points): from 2.2 min (2 steps) to 12 min (4 steps) on 16 vCPUs, summing to 60 min.", "Together these used 16 vCPU-hours."]}}